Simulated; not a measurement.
{"pair": "Te–Pt", "atomic_numbers": [52, 78], "series": ["Short-range repulsion between Te and another atom", "Short-range repulsion between Pt and another atom"], "about": "The energy of two neutral atoms as they're pushed together, over that of the separate atoms in the same method. It sets how an ion scatters and slows in plasma etching, sputtering and implantation. Each value is that of the lowest electronic state found with the nuclei at rest. A real collision can be too fast to stay in that state, and can eject electrons, and in a solid the neighbours change the last few eV.", "method": "All-electron calculations in PySCF, spin-unrestricted, with scalar relativity (spin-free X2C), Gaussian nuclei, density fitting and no spin–orbit coupling. The basis is Dyall's uncontracted all-electron triple-zeta one, to which we added even-tempered diffuse functions, and d and f functions in its gaps. It has no counterpoise correction. Of the functionals, r²SCAN is the main one, and only ωB97M-V has a term for dispersion.", "search": "At each distance r²SCAN searched the spins and the numbers of filled σ, π, δ and φ orbitals, in the like double-zeta basis, with real orbitals and the symmetry C2v. It moved one electron at a time, tried the neighbouring distances' configurations and orbitals, and tried opposite spins on the two atoms. The other methods ranked up to twelve of its configurations within 2 eV of its lowest, in that basis. Its own lowest few and each of theirs were then run in the triple-zeta basis, where each method gives its lowest. They all start from r²SCAN's orbitals, so they can miss a state that it puts higher or lacks, as where Hartree–Fock would part the two spins further, or slide into another of the same symmetry. No solution's stability was tested, so one may be a saddle point, and too high. For each free atom, up to eight within 2 eV were run in every method. A d-block atom was also run from every high-spin filling of its s and d orbitals, and of their hybrids. Under about 100 eV, Hartree–Fock then made a like search of its own for the pair, and gives the lower of its two results. MP2 and CCSD(T) weren't run on that search's states.", "formulas": "ZBL, Kr–C and Molière aren't calculations of this pair. They're the general screened Coulomb formulas that simulators of sputtering and implantation use, with the last two on Firsov's screening length, as in SDTrimSP's manual (Mutzke et al., report IPP 2019-02).", "numerical_checks": "A sample of 89 pairs was searched again, about twice as widely. Atoms with open d shells are the hardest to search, and there is one such atom in 39 of those pairs, and two in 14. Of the sample's 1845 distances, the second search was over 0.05 eV lower at 5 (at worst by 0.08 eV, for Mg–La at 2.2 Å, or 4% of its energy of 2.11 eV), and the first at 4 (at worst by 0.12 eV, for Br–Zr at 2 Å, or 7.1% of its energy of -1.67 eV). At 24 test geometries of 12 pairs, a much finer grid, exact integrals on the same density, and dropping fewer nearly dependent functions each moved r²SCAN's repulsion by at most 0.004 eV, and at most 0.7%.", "lab_check": "This sort of pair hasn't been checked against measurements, which we have only for pairs of noble gases. Pairs of noble gases missed our check against 26 curves of 14 pairs, which were fitted to the scattering of fast beams between 1954 and 1974, and mostly come from one review (Leonas, Sov. Phys. Usp. 15, 266 (1973)). At the middles of those curves, from 0.4 to 78 eV, r²SCAN's closest approach is off by a mean 5.4% (the mark was 5%, the signed mean is +3.7% and the worst 13%), CCSD(T)'s by 5.4% and the ZBL formula's by 9.7%. In its changes between pairs, of a mean 0.61 Å, r²SCAN is off by 21% (the mark was a third), with the right sign in 219 of the 222 over 0.1 Å.", "doubts": ["All the methods lack spin–orbit coupling, which is strong in Pt. In rough tests of six pairs with W, Pt, Pb or Bi (smeared r²SCAN without spin, in the double-zeta basis), it raised the repulsion by 8 to 48% at 2 to 5 eV, and moved it by up to 5% near 35 eV, and by at most 0.6% over 200 eV. So the last few eV are probably too low, and the free atom's spin needn't be the real one's."], "free_atoms_in_r²SCAN": {"Te": {"spin": 2, "highest_filled_level_eV": -5.5}, "Pt": {"spin": 2, "highest_filled_level_eV": -5.53}}, "energies_eV": [{"distance_Å": 0.4, "r²SCAN": 8700.5, "LDA": 8678.1, "PBE0": 8694.9, "ωB97M-V": 8699.6, "Hartree–Fock": 8710.1, "ZBL": 9637.0, "Kr–C": 8340.0, "Molière": 10139.0}, {"distance_Å": 0.45, "r²SCAN": 6058.7, "LDA": 6040.1, "PBE0": 6054.8, "ωB97M-V": 6058.7, "Hartree–Fock": 6069.0, "ZBL": 6781.6, "Kr–C": 5791.2, "Molière": 7312.4}, {"distance_Å": 0.5, "r²SCAN": 4370.3, "LDA": 4354.2, "PBE0": 4367.6, "ωB97M-V": 4371.0, "Hartree–Fock": 4382.0, "ZBL": 4882.1, "Kr–C": 4113.2, "Molière": 5352.9}, {"distance_Å": 0.6, "r²SCAN": 2441.2, "LDA": 2428.7, "PBE0": 2439.9, "ωB97M-V": 2443.0, "Hartree–Fock": 2454.8, "ZBL": 2667.4, "Kr–C": 2188.4, "Molière": 2961.0}, {"distance_Å": 0.7, "r²SCAN": 1408.5, "LDA": 1398.2, "PBE0": 1407.8, "ωB97M-V": 1410.2, "Hartree–Fock": 1421.9, "ZBL": 1536.5, "Kr–C": 1227.7, "Molière": 1687.7}, {"distance_Å": 0.8, "r²SCAN": 835.3, "LDA": 827.5, "PBE0": 835.2, "ωB97M-V": 836.9, "Hartree–Fock": 846.5, "ZBL": 920.9, "Kr–C": 715.0, "Molière": 982.4}, {"distance_Å": 0.9, "r²SCAN": 515.0, "LDA": 508.8, "PBE0": 515.0, "ωB97M-V": 516.2, "Hartree–Fock": 523.8, "ZBL": 569.8, "Kr–C": 427.7, "Molière": 581.1}, {"distance_Å": 1.0, "r²SCAN": 325.7, "LDA": 320.6, "PBE0": 325.7, "ωB97M-V": 326.7, "Hartree–Fock": 333.0, "ZBL": 362.2, "Kr–C": 260.9, "Molière": 348.0}, {"distance_Å": 1.1, "r²SCAN": 208.7, "LDA": 204.4, "PBE0": 208.7, "ωB97M-V": 209.5, "Hartree–Fock": 214.8, "ZBL": 235.7, "Kr–C": 161.4, "Molière": 210.5}, {"distance_Å": 1.2, "r²SCAN": 134.3, "LDA": 130.8, "PBE0": 134.5, "ωB97M-V": 135.2, "Hartree–Fock": 139.8, "ZBL": 156.7, "Kr–C": 101.0, "Molière": 128.4}, {"distance_Å": 1.3, "r²SCAN": 85.26, "LDA": 82.24, "PBE0": 85.49, "ωB97M-V": 86.27, "Hartree–Fock": 90.29, "ZBL": 106.2, "Kr–C": 63.75, "Molière": 78.88}, {"distance_Å": 1.4, "r²SCAN": 52.92, "LDA": 50.4, "PBE0": 53.2, "ωB97M-V": 53.86, "Hartree–Fock": 57.38, "ZBL": 73.27, "Kr–C": 40.51, "Molière": 48.74}, {"distance_Å": 1.5, "r²SCAN": 32.02, "LDA": 29.85, "PBE0": 32.34, "ωB97M-V": 32.92, "Hartree–Fock": 36.1, "ZBL": 51.34, "Kr–C": 25.9, "Molière": 30.27}, {"distance_Å": 1.6, "r²SCAN": 18.46, "LDA": 16.56, "PBE0": 18.8, "ωB97M-V": 19.32, "Hartree–Fock": 22.29, "ZBL": 36.48, "Kr–C": 16.64, "Molière": 18.88}, {"distance_Å": 1.8, "r²SCAN": 4.0, "LDA": 2.463, "PBE0": 4.383, "ωB97M-V": 4.808, "Hartree–Fock": 7.53, "ZBL": 19.09, "Kr–C": 6.947, "Molière": 7.433}, {"distance_Å": 2.0, "r²SCAN": -1.774, "LDA": -3.086, "PBE0": -1.371, "ωB97M-V": -1.0, "Hartree–Fock": 1.569, "ZBL": 10.38, "Kr–C": 2.938, "Molière": 2.962}, {"distance_Å": 2.2, "r²SCAN": -3.683, "LDA": -4.858, "PBE0": -3.273, "ωB97M-V": -2.925, "Hartree–Fock": -0.47, "ZBL": 5.808, "Kr–C": 1.255, "Molière": 1.192}], "closest_approach": {"about": "The turning point of a head-on collision with that energy in the centre-of-mass frame, by interpolating each method's energies.", "values": [{"energy_eV": 1, "distance_Å": {"r²SCAN": 1.879, "LDA": 1.837, "PBE0": 1.892, "ωB97M-V": 1.905, "Hartree–Fock": 2.036, "ZBL": 2.847, "Kr–C": 2.254, "Molière": 2.239}, "formulas'_errors_in_%_of_r²SCAN's_distance": {"ZBL": 51.5, "Kr–C": 19.9, "Molière": 19.1}, "of_the_methods_but_Hartree–Fock": {"spread_in_%_of_r²SCAN's_distance": 3.6, "against_ZBL": "all stop the atoms closer together"}}, {"energy_eV": 3, "distance_Å": {"r²SCAN": 1.824, "LDA": 1.787, "PBE0": 1.834, "ωB97M-V": 1.844, "Hartree–Fock": 1.932, "ZBL": 2.437, "Kr–C": 1.995, "Molière": 1.997}, "formulas'_errors_in_%_of_r²SCAN's_distance": {"ZBL": 33.6, "Kr–C": 9.4, "Molière": 9.5}, "of_the_methods_but_Hartree–Fock": {"spread_in_%_of_r²SCAN's_distance": 3.1, "against_ZBL": "all stop the atoms closer together"}}, {"energy_eV": 10, "distance_Å": {"r²SCAN": 1.694, "LDA": 1.671, "PBE0": 1.699, "ωB97M-V": 1.706, "Hartree–Fock": 1.752, "ZBL": 2.013, "Kr–C": 1.716, "Molière": 1.736}, "formulas'_errors_in_%_of_r²SCAN's_distance": {"ZBL": 18.8, "Kr–C": 1.3, "Molière": 2.5}, "of_the_methods_but_Hartree–Fock": {"spread_in_%_of_r²SCAN's_distance": 2.1, "against_ZBL": "all stop the atoms closer together"}}, {"energy_eV": 30, "distance_Å": {"r²SCAN": 1.512, "LDA": 1.499, "PBE0": 1.514, "ωB97M-V": 1.518, "Hartree–Fock": 1.539, "ZBL": 1.659, "Kr–C": 1.467, "Molière": 1.502}, "formulas'_errors_in_%_of_r²SCAN's_distance": {"ZBL": 9.7, "Kr–C": -3.0, "Molière": -0.7}, "of_the_methods_but_Hartree–Fock": {"spread_in_%_of_r²SCAN's_distance": 1.3, "against_ZBL": "all stop the atoms closer together"}}, {"energy_eV": 100, "distance_Å": {"r²SCAN": 1.265, "LDA": 1.258, "PBE0": 1.266, "ωB97M-V": 1.268, "Hartree–Fock": 1.277, "ZBL": 1.316, "Kr–C": 1.202, "Molière": 1.251}, "formulas'_errors_in_%_of_r²SCAN's_distance": {"ZBL": 4.0, "Kr–C": -5.0, "Molière": -1.1}, "of_the_methods_but_Hartree–Fock": {"spread_in_%_of_r²SCAN's_distance": 0.7, "against_ZBL": "all stop the atoms closer together"}}, {"energy_eV": 300, "distance_Å": {"r²SCAN": 1.018, "LDA": 1.015, "PBE0": 1.018, "ωB97M-V": 1.019, "Hartree–Fock": 1.024, "ZBL": 1.043, "Kr–C": 0.971, "Molière": 1.029}, "formulas'_errors_in_%_of_r²SCAN's_distance": {"ZBL": 2.4, "Kr–C": -4.6, "Molière": 1.1}, "of_the_methods_but_Hartree–Fock": {"spread_in_%_of_r²SCAN's_distance": 0.4, "against_ZBL": "all stop the atoms closer together"}}, {"energy_eV": 1000, "distance_Å": {"r²SCAN": 0.765, "LDA": 0.763, "PBE0": 0.765, "ωB97M-V": 0.765, "Hartree–Fock": 0.767, "ZBL": 0.783, "Kr–C": 0.737, "Molière": 0.797}, "formulas'_errors_in_%_of_r²SCAN's_distance": {"ZBL": 2.4, "Kr–C": -3.6, "Molière": 4.2}, "of_the_methods_but_Hartree–Fock": {"spread_in_%_of_r²SCAN's_distance": 0.3, "against_ZBL": "all stop the atoms closer together"}}, {"energy_eV": 3000, "distance_Å": {"r²SCAN": 0.563, "LDA": 0.563, "PBE0": 0.563, "ωB97M-V": 0.564, "Hartree–Fock": 0.564, "ZBL": 0.58, "Kr–C": 0.549, "Molière": 0.598}, "formulas'_errors_in_%_of_r²SCAN's_distance": {"ZBL": 2.9, "Kr–C": -2.6, "Molière": 6.1}, "of_the_methods_but_Hartree–Fock": {"spread_in_%_of_r²SCAN's_distance": 0.2, "against_ZBL": "all stop the atoms closer together"}}]}, "momentum_transfer_cross_section": {"about": "The classical scattering integral of 1 − cos θ over the impact area, at that energy in the centre-of-mass frame, by our own quadrature. A calculated curve counts only where it's positive, so the pair's attraction is left out. The nuclear stopping is the energy that the moving atom loses to one at rest, integrated over the impact area, and so is that area times half its loss in a head-on collision. It's for the elements' mean masses, and leaves out electronic stopping.", "values": [{"energy_eV": 100, "area_Å²": {"r²SCAN": 5.68, "LDA": 5.62, "PBE0": 5.69, "ωB97M-V": 5.71, "Hartree–Fock": 5.79, "ZBL": 6.23, "Kr–C": 5.11, "Molière": 5.47}, "formulas'_errors_in_%_of_r²SCAN's_area": {"ZBL": 9.6, "Kr–C": -10.1, "Molière": -3.8}, "nuclear_stopping": {"Te on Pt": {"energy_in_the_laboratory_eV": 165, "eV_Å²": {"r²SCAN": 450.0, "ZBL": 493.0}}, "Pt on Te": {"energy_in_the_laboratory_eV": 253, "eV_Å²": {"r²SCAN": 687.0, "ZBL": 754.0}}}}, {"energy_eV": 300, "area_Å²": {"r²SCAN": 3.82, "LDA": 3.79, "PBE0": 3.81, "ωB97M-V": 3.82, "Hartree–Fock": 3.85, "ZBL": 3.98, "Kr–C": 3.42, "Molière": 3.78}, "formulas'_errors_in_%_of_r²SCAN's_area": {"ZBL": 4.3, "Kr–C": -10.4, "Molière": -0.8}, "nuclear_stopping": {"Te on Pt": {"energy_in_the_laboratory_eV": 496, "eV_Å²": {"r²SCAN": 905.0, "ZBL": 944.0}}, "Pt on Te": {"energy_in_the_laboratory_eV": 759, "eV_Å²": {"r²SCAN": 1380.0, "ZBL": 1440.0}}}}, {"energy_eV": 1000, "area_Å²": {"r²SCAN": 2.21, "LDA": 2.2, "PBE0": 2.21, "ωB97M-V": 2.21, "Hartree–Fock": 2.23, "ZBL": 2.31, "Kr–C": 2.04, "Molière": 2.35}, "formulas'_errors_in_%_of_r²SCAN's_area": {"ZBL": 4.2, "Kr–C": -8.1, "Molière": 6.0}, "nuclear_stopping": {"Te on Pt": {"energy_in_the_laboratory_eV": 1654, "eV_Å²": {"r²SCAN": 1750.0, "ZBL": 1820.0}}, "Pt on Te": {"energy_in_the_laboratory_eV": 2529, "eV_Å²": {"r²SCAN": 2680.0, "ZBL": 2790.0}}}}, {"energy_eV": 3000, "area_Å²": {"r²SCAN": 1.25, "LDA": 1.24, "PBE0": 1.25, "ωB97M-V": 1.25, "Hartree–Fock": 1.25, "ZBL": 1.31, "Kr–C": 1.17, "Molière": 1.38}, "formulas'_errors_in_%_of_r²SCAN's_area": {"ZBL": 4.7, "Kr–C": -6.4, "Molière": 10.8}, "nuclear_stopping": {"Te on Pt": {"energy_in_the_laboratory_eV": 4962, "eV_Å²": {"r²SCAN": 2960.0, "ZBL": 3100.0}}, "Pt on Te": {"energy_in_the_laboratory_eV": 7587, "eV_Å²": {"r²SCAN": 4530.0, "ZBL": 4740.0}}}}]}, "electronic_states": {"about": "In r²SCAN. The screening is the energy as a share of the bare nuclei's repulsion. The spin is the excess of electrons with one spin over those with the other, or 2S. Where S² is well over S(S + 1), the determinant mixes several spin states, and its spin needn't be the true ground state's. Other methods' spins are given where their lowest configuration's differs. A dipole is positive if the second atom's end is. The next configuration's energy is over the lowest's, and is given only where one that was run lies within 1 eV. It has to differ in its numbers of σ, π, δ or φ electrons, or of doubly filled orbitals.", "values": [{"distance_Å": 0.4, "screening": 0.0596, "electrons": "45 σ, 53 π, 24 δ, 8 φ", "spin": 2, "S²": 2.01, "highest_filled_level_eV": -3.24, "dipole_D": -1.2, "spin_in_other_methods": {"LDA": 0, "PBE0": 0, "ωB97M-V": 0}, "next_configuration_eV": 0.04, "starts_tried": 13}, {"distance_Å": 0.45, "screening": 0.0467, "electrons": "46 σ, 52 π, 24 δ, 8 φ", "spin": 0, "S²": 0.0, "highest_filled_level_eV": -6.25, "dipole_D": 1.91, "starts_tried": 7}, {"distance_Å": 0.5, "screening": 0.0374, "electrons": "46 σ, 52 π, 24 δ, 8 φ", "spin": 0, "S²": 0.0, "highest_filled_level_eV": -6.99, "dipole_D": 1.68, "starts_tried": 9}, {"distance_Å": 0.6, "screening": 0.0251, "electrons": "46 σ, 53 π, 24 δ, 7 φ", "spin": 2, "S²": 2.02, "highest_filled_level_eV": -2.63, "dipole_D": -2.12, "next_configuration_eV": 0.64, "starts_tried": 23}, {"distance_Å": 0.7, "screening": 0.0169, "electrons": "46 σ, 56 π, 24 δ, 4 φ", "spin": 0, "S²": 0.0, "highest_filled_level_eV": -3.96, "dipole_D": -3.35, "starts_tried": 15}, {"distance_Å": 0.8, "screening": 0.0114, "electrons": "46 σ, 56 π, 24 δ, 4 φ", "spin": 0, "S²": 0.0, "highest_filled_level_eV": -4.91, "dipole_D": -3.69, "starts_tried": 7}, {"distance_Å": 0.9, "screening": 0.00794, "electrons": "46 σ, 56 π, 24 δ, 4 φ", "spin": 0, "S²": 0.0, "highest_filled_level_eV": -5.99, "dipole_D": -3.3, "starts_tried": 5}, {"distance_Å": 1.0, "screening": 0.00558, "electrons": "46 σ, 56 π, 24 δ, 4 φ", "spin": 0, "S²": 0.0, "highest_filled_level_eV": -6.31, "dipole_D": -2.0, "starts_tried": 5}, {"distance_Å": 1.1, "screening": 0.00393, "electrons": "46 σ, 56 π, 24 δ, 4 φ", "spin": 0, "S²": 0.0, "highest_filled_level_eV": -5.91, "dipole_D": -0.61, "starts_tried": 8}, {"distance_Å": 1.2, "screening": 0.00276, "electrons": "47 σ, 55 π, 24 δ, 4 φ", "spin": 2, "S²": 2.01, "highest_filled_level_eV": -5.22, "dipole_D": -1.35, "spin_in_other_methods": {"ωB97M-V": 0}, "next_configuration_eV": 0.29, "starts_tried": 27}, {"distance_Å": 1.3, "screening": 0.0019, "electrons": "48 σ, 54 π, 24 δ, 4 φ", "spin": 2, "S²": 2.01, "highest_filled_level_eV": -5.19, "dipole_D": -0.88, "next_configuration_eV": 0.43, "starts_tried": 24}, {"distance_Å": 1.4, "screening": 0.00127, "electrons": "48 σ, 54 π, 24 δ, 4 φ", "spin": 2, "S²": 2.01, "highest_filled_level_eV": -5.52, "dipole_D": -0.27, "next_configuration_eV": 0.95, "starts_tried": 24}, {"distance_Å": 1.5, "screening": 0.000822, "electrons": "48 σ, 54 π, 24 δ, 4 φ", "spin": 2, "S²": 2.01, "highest_filled_level_eV": -5.36, "dipole_D": 0.13, "next_configuration_eV": 0.94, "starts_tried": 26}, {"distance_Å": 1.6, "screening": 0.000506, "electrons": "48 σ, 54 π, 24 δ, 4 φ", "spin": 2, "S²": 2.01, "highest_filled_level_eV": -5.31, "dipole_D": 0.36, "next_configuration_eV": 0.95, "starts_tried": 34}, {"distance_Å": 1.8, "screening": 0.000123, "electrons": "48 σ, 54 π, 24 δ, 4 φ", "spin": 2, "S²": 2.02, "highest_filled_level_eV": -5.38, "dipole_D": 0.47, "next_configuration_eV": 0.96, "starts_tried": 34}, {"distance_Å": 2.0, "screening": -6.07e-05, "electrons": "48 σ, 54 π, 24 δ, 4 φ", "spin": 2, "S²": 2.02, "highest_filled_level_eV": -5.57, "dipole_D": 0.4, "next_configuration_eV": 0.98, "starts_tried": 35}, {"distance_Å": 2.2, "screening": -0.000139, "electrons": "48 σ, 54 π, 24 δ, 4 φ", "spin": 2, "S²": 2.02, "highest_filled_level_eV": -5.78, "dipole_D": 0.31, "next_configuration_eV": 0.98, "starts_tried": 37}]}, "convergence_with_the_basis": [{"distance_Å": 0.6, "r²SCAN_eV": {"double_zeta": 2479.3, "triple_zeta": 2441.2, "quadruple_zeta": 2430.0}, "triple_over_quadruple_in_%": 0.5}, {"distance_Å": 1.0, "r²SCAN_eV": {"double_zeta": 331.6, "triple_zeta": 325.7, "quadruple_zeta": 323.8}, "triple_over_quadruple_in_%": 0.6}, {"distance_Å": 1.5, "r²SCAN_eV": {"double_zeta": 32.68, "triple_zeta": 32.02, "quadruple_zeta": 31.8}, "triple_over_quadruple_in_%": 0.7}, {"distance_Å": 1.8, "r²SCAN_eV": {"double_zeta": 4.198, "triple_zeta": 4.0, "quadruple_zeta": 3.913}, "triple_over_quadruple_in_%": 2.2}], "against_VASP": {"about": "How close VASP's PAW files can come. These are other runs than those above: r²SCAN without spin and with Fermi smearing of 0.3 eV, for the pair and its atoms, so that both codes treat spin and occupations alike. The values are free energies. VASP had its PBE-made files, a cubic box of 11 Å and the stated cutoff. Its error is against PySCF with all electrons, and includes those of its frozen cores, its overlapping spheres, its cutoff and its box, and that of PySCF's basis. The box's reached 3.5% in tests with Cs, at 3 eV. VASP's error is given as a percentage only where the all-electron repulsion is over 3 eV. A null is a run that didn't converge or finish, as VASP's may not where its spheres overlap far.", "values": [{"distance_Å": 1.1, "all_electrons_eV": 208.8, "VASP_eV": {"Te and Pt at 400 eV": 77.13, "Te and Pt_pv at 400 eV": 114.9, "Te_sv_GW and Pt_sv_GW at 900 eV": 233.3}, "error_in_%": {"Te and Pt at 400 eV": -63.1, "Te and Pt_pv at 400 eV": -45.0, "Te_sv_GW and Pt_sv_GW at 900 eV": 11.7}}, {"distance_Å": 1.2, "all_electrons_eV": 134.2, "VASP_eV": {"Te and Pt at 400 eV": 58.68, "Te and Pt_pv at 400 eV": 84.85, "Te_sv_GW and Pt_sv_GW at 900 eV": 145.9}, "error_in_%": {"Te and Pt at 400 eV": -56.3, "Te and Pt_pv at 400 eV": -36.8, "Te_sv_GW and Pt_sv_GW at 900 eV": 8.7}}, {"distance_Å": 1.3, "all_electrons_eV": 85.3, "VASP_eV": {"Te and Pt at 400 eV": 44.77, "Te and Pt_pv at 400 eV": 61.84, "Te_sv_GW and Pt_sv_GW at 900 eV": 90.96}, "error_in_%": {"Te and Pt at 400 eV": -47.5, "Te and Pt_pv at 400 eV": -27.5, "Te_sv_GW and Pt_sv_GW at 900 eV": 6.6}}, {"distance_Å": 1.4, "all_electrons_eV": 53.1, "VASP_eV": {"Te and Pt at 400 eV": 33.19, "Te and Pt_pv at 400 eV": 43.11, "Te_sv_GW and Pt_sv_GW at 900 eV": 55.8}, "error_in_%": {"Te and Pt at 400 eV": -37.5, "Te and Pt_pv at 400 eV": -18.8, "Te_sv_GW and Pt_sv_GW at 900 eV": 5.1}}, {"distance_Å": 1.5, "all_electrons_eV": 32.21, "VASP_eV": {"Te and Pt at 400 eV": 23.03, "Te and Pt_pv at 400 eV": 28.22, "Te_sv_GW and Pt_sv_GW at 900 eV": 33.28}, "error_in_%": {"Te and Pt at 400 eV": -28.5, "Te and Pt_pv at 400 eV": -12.4, "Te_sv_GW and Pt_sv_GW at 900 eV": 3.3}}, {"distance_Å": 1.6, "all_electrons_eV": 18.65, "VASP_eV": {"Te and Pt at 400 eV": 14.58, "Te and Pt_pv at 400 eV": 17.09, "Te_sv_GW and Pt_sv_GW at 900 eV": 18.99}, "error_in_%": {"Te and Pt at 400 eV": -21.9, "Te and Pt_pv at 400 eV": -8.4, "Te_sv_GW and Pt_sv_GW at 900 eV": 1.8}}, {"distance_Å": 1.8, "all_electrons_eV": 4.192, "VASP_eV": {"Te and Pt at 400 eV": 3.379, "Te and Pt_pv at 400 eV": 3.854, "Te_sv_GW and Pt_sv_GW at 900 eV": 4.171}, "error_in_%": {"Te and Pt at 400 eV": -19.4, "Te and Pt_pv at 400 eV": -8.1, "Te_sv_GW and Pt_sv_GW at 900 eV": -0.5}}, {"distance_Å": 2.0, "all_electrons_eV": -1.595, "VASP_eV": {"Te and Pt at 400 eV": -1.783, "Te and Pt_pv at 400 eV": -1.739, "Te_sv_GW and Pt_sv_GW at 900 eV": -1.63}}, {"distance_Å": 2.2, "all_electrons_eV": -3.55, "VASP_eV": {"Te and Pt at 400 eV": -3.593, "Te and Pt_pv at 400 eV": -3.61, "Te_sv_GW and Pt_sv_GW at 900 eV": -3.563}}, {"distance_Å": 2.4, "all_electrons_eV": -3.85, "VASP_eV": {"Te and Pt at 400 eV": -3.85, "Te and Pt_pv at 400 eV": -3.864, "Te_sv_GW and Pt_sv_GW at 900 eV": -3.848}}]}, "notes_on_the_results": {"doubts": ["It has no MP2 or CCSD(T), since these atoms' levels have no common gap under which to freeze their cores and leave few enough electrons."]}, "run_times": ["a free atom's levels in PySCF, in r²SCAN and then Hartree–Fock, to choose its frozen core, 2 runs (1 atoms): 5 to 10 s each on 16 vCPUs (AMD EPYC).", "all-electron runs of a free atom in PySCF: a search of its configurations in r²SCAN, and then LDA, PBE0, ωB97M-V, Hartree–Fock, 2 runs (1 atoms): 21 to 266 s each on 16 vCPUs (AMD EPYC, Intel Xeon).", "all-electron runs of the pair at each distance in PySCF: a search of its configurations in r²SCAN, and then LDA, PBE0, ωB97M-V, Hartree–Fock (2 atoms): 4,838 s on 32 vCPUs (AMD EPYC).", "a search of the pair's configurations, in all-electron Hartree–Fock in PySCF (2 atoms): 3,298 s on 32 vCPUs (AMD EPYC).", "all-electron runs of a free atom in PySCF, from each high-spin filling of its s and d orbitals: r²SCAN, LDA, PBE0, ωB97M-V, Hartree–Fock (1 atoms): 366 s on 16 vCPUs (AMD EPYC).", "all-electron r²SCAN single points without spin in PySCF, of the pair and its atoms (2 atoms): 423 s on 16 vCPUs (AMD EPYC)."]}